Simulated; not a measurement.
{"title": "As in place of Si, by its depth in H-covered Si(110)", "sort": "surface segregation", "process": "epitaxy on Si from the vapour, or its doping, pretreatment or contamination", "equation": "As (deep) + Si (shallow) → As (shallow) + Si (deep)", "surface": "H-covered Si(110): unreconstructed. Each dangling bond bears H.", "series": [{"series": "surface segregation, as the dopant changes (crystal: Si; face: (110); cover: H)", "what_changes": "the dopant", "here": "As"}, {"series": "surface segregation, as the face changes (dopant: As; crystal: Si; cover: H)", "what_changes": "the face", "here": "(110)"}, {"series": "surface segregation, as the crystal changes (dopant: As; face: (110); cover: H)", "what_changes": "the crystal", "here": "Si"}, {"series": "surface segregation, as the cover changes (dopant: As; crystal: Si; face: (110))", "what_changes": "the cover", "here": "H"}], "method": {"slab": "The slab has 9 atomic layers, and was built at the bulk's r²SCAN+rVV10 lattice constants. Its lowest layer is held, as is the underside's ending of H. The top's reconstruction and cover were chosen, and weren't tested against others. The dopant was relaxed from the lattice's sites. No other form, such as an interstitial, was searched for. For this record DFT relaxed all but the 24 held atoms of the slab's 132 (Si₁₀₇AsH₂₄), in a periodic cell of 11.53 by 10.87 Å at 90° (1.25 nm²) that is 30 Å high.", "dft": "Plane-wave PAW DFT in our DFT code, with a cutoff of 510 eV (around which the plane waves fade out), a 2×2 mesh of k-points shifted from Γ by 0.5 and 0.5 of a step, Gaussian smearing of 0.02 eV and a dipole correction. Each gas is one molecule in a box, at the same cutoff. Structures were converged on r²SCAN+rVV10's own forces, to 0.03 eV/Å unless a doubt says otherwise, by our optimiser, in which a learned potential only chooses the next point. Each energy is then a single point with a search for lower electronic states, magnetic ones included. The values in HSE06-D3(BJ), rev-vdW-DF2, RPBE and ωB97M-V are such single points on r²SCAN+rVV10's structures, and not those methods' own minima or saddles. RPBE has no dispersion term, so can put a state that dispersion binds, as it does a large adsorbed molecule, far too high.", "search": "Each slab was relaxed by DFT from the built lattice, with no search for rebuilt forms, so a lower form may exist."}, "known_errors": ["This sort of step missed our check against measurements. Against 6 measured segregation enthalpies on Si(001) and Ge(001), r²SCAN+rVV10 was off by 0.29 eV on average (53% of their mean size), and too low in 4. On the same structures the error was 0.30 eV (53%) in HSE06-D3(BJ), 0.26 eV (47%) in rev-vdW-DF2, 0.28 eV (51%) in RPBE. Of 9 differences over 0.3 eV between those cases, r²SCAN+rVV10 had the right sign in 8, and was off by 0.39 eV (72%) on average. The references are all one laboratory's, from growth that may not have reached equilibrium, and no compound was checked.", "On our structures, mostly of non-metals, VASP's single points repeated 133 of r²SCAN+rVV10's barriers to 0.008 eV on average (1% of their mean size), and 159 reaction energies to 0.012 eV (1%). A finer k-mesh moved such values by under 0.01 eV on average (under 1%), and by 0.17 eV at most.", "Segregation energies can depend more on the k-mesh than that average, where the dopant gives a carrier. A dopant can also give its carrier to the surface's own states, and its energy then needn't have levelled off by the deep reference's layer.", "Energies are electronic ones, extrapolated to no smearing, with no zero-point, thermal or entropy terms and no spin–orbit coupling. They hold for this slab and coverage, and the slab's size wasn't varied for this case."], "values": [{"quantity": "segregation energy to the top atomic layer", "definition": "The neutral slab's energy with the As atom there, less that with it in the sixth atomic layer, so it's negative where the shallower site is favoured. There is one As atom to 125 Å² of the face, so neither state is the dilute bulk's. In a covered site the As atom starts bonded to that site's H.", "eV": {"r²SCAN+rVV10": 0.43, "HSE06-D3(BJ)": 0.43, "rev-vdW-DF2": 0.42, "RPBE": 0.42}, "agreement": "The slab's 3 methods with dispersion agree on the sign, and span 0.01 eV, or 2% of r²SCAN+rVV10's value. RPBE, without dispersion, has the same sign as r²SCAN+rVV10."}, {"quantity": "segregation energy to the second atomic layer", "definition": "As for the value before, at this site.", "eV": {"r²SCAN+rVV10": 0.11, "HSE06-D3(BJ)": 0.12, "rev-vdW-DF2": 0.1, "RPBE": 0.11}, "agreement": "The slab's 3 methods with dispersion agree on the sign, and span 0.02 eV, or 18% of r²SCAN+rVV10's value. RPBE, without dispersion, has the same sign as r²SCAN+rVV10."}, {"quantity": "segregation energy to the third atomic layer", "definition": "As for the value before, at this site.", "eV": {"r²SCAN+rVV10": 0.04, "HSE06-D3(BJ)": 0.04, "rev-vdW-DF2": 0.03, "RPBE": 0.04}, "agreement": "The slab's 3 methods with dispersion agree on the sign, and span 0.01 eV. RPBE, without dispersion, has the same sign as r²SCAN+rVV10."}, {"quantity": "segregation energy to the fourth atomic layer", "definition": "As for the value before, at this site.", "eV": {"r²SCAN+rVV10": 0.0, "HSE06-D3(BJ)": 0.0, "rev-vdW-DF2": 0.0, "RPBE": 0.0}, "agreement": "The slab's 3 methods with dispersion span 0.00 eV."}, {"quantity": "segregation energy to the top atomic layer, with that site's H gone to the gas as ½ H₂", "definition": "The energy of the slab with a bare As atom in its top layer and of half a H₂ molecule, less that of the wholly covered slab with the As atom in the sixth atomic layer.", "eV": {"r²SCAN+rVV10": -0.95, "HSE06-D3(BJ)": -0.96, "rev-vdW-DF2": -0.94, "RPBE": -1.08}, "agreement": "The slab's 3 methods with dispersion agree on the sign, and span 0.02 eV, or 2% of r²SCAN+rVV10's value. RPBE, without dispersion, has the same sign as r²SCAN+rVV10."}], "notes": ["HSE06-D3(BJ)'s values are less sure, since the program warned of the state “As in the top atomic layer”, the state “As in the second atomic layer”, the state “As in the third atomic layer”, the state “As in the fourth atomic layer” and the state “As in the sixth atomic layer” (gap may close)."], "states": {"about": "All of these are r²SCAN+rVV10's, unless a key names another method. An atom's number is its place in the cell, and a bonded neighbour is any atom within about 1.3 times the sum of the covalent radii, which at a saddle can be a mere contact. Bader's charges are left out where their basins were doubtful, and on a slab with covalent bonds between like atoms, where their signs can mislead. Löwdin's are on another scale, and are too positive by the electrons that their orbitals miss, as their mean shows. Atoms' moments are Hirshfeld's. A slab's gap and edges are those of the whole thin slab at its k-points, surface states and underside included, so they aren't the material's own. Those points omit Γ, so they can overstate even the slab's gap, and serve only to compare states. Where a molecule has no bound empty level, its LUMO is a state of its box. The dipole is the whole cell's, and is positive where its positive end is on top.", "each": [{"state": "As in the top atomic layer", "formula": "Si₁₀₇AsH₂₄", "forms_relaxed_by_dft": 1, "bonded_neighbours_Å": {"As5": "H131 1.51, Si3 2.41, Si2 2.41, Si17 2.42"}, "loewdin_charges_e": {"As5": 0.12, "mean of all atoms": 0.04}, "moments_muB": {"cell": 0.98}, "gap_eV": {"r²SCAN+rVV10": 0.07, "HSE06-D3(BJ)": 0.13}, "band_edges_from_the_vacuum_eV": {"HSE06-D3(BJ)": {"highest_filled": -3.09, "lowest_empty": -2.96}}, "dipole_e_Å": 0.37, "positions_Å": "Si2 3.77 1.34 22.53; Si3 7.76 1.34 22.53; As5 5.76 2.69 22.42; Si17 5.76 4.18 20.52; H131 5.76 3.55 23.66"}, {"state": "As in the second atomic layer", "formula": "Si₁₀₇AsH₂₄", "forms_relaxed_by_dft": 1, "bonded_neighbours_Å": {"As17": "Si5 2.40, Si29 2.43, Si20 2.43, Si21 2.43"}, "loewdin_charges_e": {"As17": 0.01, "mean of all atoms": 0.04}, "moments_muB": {"cell": 1.0}, "gap_eV": {"r²SCAN+rVV10": 0.09, "HSE06-D3(BJ)": 0.16}, "band_edges_from_the_vacuum_eV": {"HSE06-D3(BJ)": {"highest_filled": -3.31, "lowest_empty": -3.15}}, "dipole_e_Å": 0.23, "positions_Å": "Si5 5.77 2.68 22.56; As17 5.77 4.07 20.61; Si20 3.78 5.47 20.64; Si21 7.76 5.47 20.64; Si29 5.77 2.64 18.64"}, {"state": "As in the third atomic layer", "formula": "Si₁₀₇AsH₂₄", "forms_relaxed_by_dft": 1, "bonded_neighbours_Å": {"As29": "Si17 2.42, Si27 2.43, Si26 2.43, Si41 2.44"}, "loewdin_charges_e": {"As29": 0.01, "mean of all atoms": 0.04}, "moments_muB": {"cell": 1.0}, "gap_eV": {"r²SCAN+rVV10": 0.09, "HSE06-D3(BJ)": 0.17}, "band_edges_from_the_vacuum_eV": {"HSE06-D3(BJ)": {"highest_filled": -3.48, "lowest_empty": -3.31}}, "dipole_e_Å": 0.13, "positions_Å": "Si17 5.77 4.13 20.69; Si26 3.78 1.31 18.73; Si27 7.75 1.31 18.73; As29 5.76 2.72 18.72; Si41 5.77 4.14 16.74"}, {"state": "As in the fourth atomic layer", "formula": "Si₁₀₇AsH₂₄", "forms_relaxed_by_dft": 1, "bonded_neighbours_Å": {"As41": "Si29 2.43, Si53 2.43, Si44 2.43, Si45 2.43"}, "loewdin_charges_e": {"As41": 0.01, "mean of all atoms": 0.04}, "moments_muB": {"cell": 1.0}, "gap_eV": {"r²SCAN+rVV10": 0.09, "HSE06-D3(BJ)": 0.17}, "band_edges_from_the_vacuum_eV": {"HSE06-D3(BJ)": {"highest_filled": -3.56, "lowest_empty": -3.39}}, "dipole_e_Å": 0.06, "positions_Å": "Si29 5.76 2.66 18.79; As41 5.76 4.07 16.81; Si44 3.78 5.48 16.81; Si45 7.75 5.48 16.81; Si53 5.76 2.66 14.83"}, {"state": "As in the sixth atomic layer", "formula": "Si₁₀₇AsH₂₄", "forms_relaxed_by_dft": 1, "bonded_neighbours_Å": {"As65": "Si77 2.43, Si53 2.43, Si68 2.43, Si69 2.43"}, "loewdin_charges_e": {"As65": 0.01, "mean of all atoms": 0.04}, "moments_muB": {"cell": 1.0}, "gap_eV": {"r²SCAN+rVV10": 0.09, "HSE06-D3(BJ)": 0.17}, "band_edges_from_the_vacuum_eV": {"HSE06-D3(BJ)": {"highest_filled": -3.65, "lowest_empty": -3.47}}, "dipole_e_Å": -0.06, "positions_Å": "Si53 5.76 2.67 14.96; As65 5.77 4.08 12.97; Si68 3.78 5.49 12.97; Si69 7.75 5.49 12.97; Si77 5.77 2.67 10.99"}, {"state": "As in the top atomic layer, without that site's H", "formula": "Si₁₀₇AsH₂₃", "forms_relaxed_by_dft": 1, "bonded_neighbours_Å": {"As5": "Si17 2.39, Si2 2.39, Si3 2.39"}, "loewdin_charges_e": {"As5": -0.13, "mean of all atoms": 0.04}, "gap_eV": {"r²SCAN+rVV10": 1.48, "HSE06-D3(BJ)": 1.89}, "band_edges_from_the_vacuum_eV": {"r²SCAN+rVV10": {"highest_filled": -5.07, "lowest_empty": -3.58}, "HSE06-D3(BJ)": {"highest_filled": -5.29, "lowest_empty": -3.39}}, "dipole_e_Å": -0.03, "positions_Å": "Si2 3.91 1.42 22.53; Si3 7.62 1.42 22.53; As5 5.77 2.90 22.76; Si17 5.77 4.05 20.66"}, {"state": "H₂ in the gas", "formula": "H₂", "bonded_neighbours_Å": {"H1": "H2 0.74"}, "loewdin_charges_e": {"H1": 0.04, "mean of all atoms": 0.04}, "homo_lumo_gap_eV": {"r²SCAN+rVV10": 10.91, "HSE06-D3(BJ)": 11.48}}]}, "run_times": ["r²SCAN+rVV10 relaxation in our DFT code, with the learned potential PET-MAD choosing the steps, 6 runs (131 to 132 atoms): 66 to 373 s each on 16 vCPUs (AMD EPYC, Intel Xeon).", "r²SCAN+rVV10 single point in our DFT code, with a search for lower electronic states, 6 runs (131 to 132 atoms): 133 to 220 s each on 16 vCPUs (AMD EPYC, Intel Xeon).", "rev-vdW-DF2 single point in our DFT code, with a search for lower electronic states, 6 runs (131 to 132 atoms): 59 to 158 s each on 16 vCPUs (AMD EPYC, Intel Xeon).", "RPBE single point in our DFT code, with a search for lower electronic states, 6 runs (131 to 132 atoms): 73 to 109 s each on 16 vCPUs (AMD EPYC).", "HSE06-D3(BJ) single point in our DFT code, with a search for lower electronic states, 6 runs (131 to 132 atoms): 18 to 22 s each on one H200.", "ωB97M-V single point in our DFT code, with a search for lower electronic states (131 atoms): 53 s on one H200.", "r²SCAN+rVV10 relaxation of a molecule in our DFT code, with the learned potential PET-MAD choosing the steps (2 atoms): 15 s on 8 vCPUs (AMD EPYC).", "r²SCAN+rVV10 single point of a molecule in our DFT code, with a search for lower electronic states (2 atoms): 18 s on 8 vCPUs (AMD EPYC).", "rev-vdW-DF2 single point of a molecule in our DFT code, with a search for lower electronic states (2 atoms): 9 s on 8 vCPUs (AMD EPYC).", "RPBE single point of a molecule in our DFT code, with a search for lower electronic states (2 atoms): 6 s on 8 vCPUs (AMD EPYC).", "HSE06-D3(BJ) single point of a molecule in our DFT code, with a search for lower electronic states (2 atoms): 9 s on 8 vCPUs (AMD EPYC).", "ωB97M-V single point of a molecule in our DFT code, with a search for lower electronic states (2 atoms): 22 s on 8 vCPUs (AMD EPYC)."]}